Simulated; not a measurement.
{"formula": "AgGaSe2", "space_group": "I-42d", "property": "point defect", "of": {"defect": "Mg on Ga's site"}, "method": {"name": "HSE06 supercell at one k-point, with the atoms held where r²SCAN+rVV10 left them after a search in PBEsol, and corrected for its size", "program": "VASP 6.6.1, with our DFT code for the band gap and the permittivities, and pydefect 0.10.1 for the correction"}, "notes": ["Charges from +1 to −1 were calculated, in a supercell of 48 atoms whose images lie 10.9 Å apart. There, at one mean-value k-point, away from Γ, VASP relaxed eight defect structures with PBEsol, and then, with r²SCAN+rVV10, the best at each charge that the defect held. A relaxation stops, often at its first step in the second functional, once it is predicted to gain under 4 meV more in the first or 8 meV in the second, and that gain is counted. One that runs out of steps may have up to 50 meV left. The size correction (after Kumagai and Oba) uses a static permittivity of 10.4.", "Only the nearest neighbours are listed, so longer bonds may be left out.", "The remaining notes are on the crystal's structure and ground state.", "r²SCAN+rVV10 puts Cu's and Ag's filled d levels too high, so such a compound's gap is typically 0.6 to 1.1 eV too narrow, and can close."], "caution": "Some of these results are doubtful; see the notes after them.", "structure": {"cell": {"a": 5.989, "c": 10.916}, "sites": [["Ag", "4a", 0, 0, 0], ["Ga", "4b", 0, 0, 0.5], ["Se", "8d", 0.2813, 0.25, 0.125]], "relaxed_in": "r²SCAN+rVV10", "starting_structure": "a calculated one from the Open Quantum Materials Database"}, "values": {"host_band_gap_eV": 1.44, "stable_charges": [0, -1], "transition_levels": [{"charges": "0/-1", "above_valence_band_eV": null, "below_conduction_band_eV": null}]}, "ground_state": {"method": "r²SCAN+rVV10", "program": "our DFT code", "energy_above_hull_meV_per_atom": 0, "magnetic_order": "none"}, "notes_on_the_results": {"notes": ["VASP then ran HSE06 on two of the defect's structures and on the perfect cell, with the atoms held. Those are the states that were stable in r²SCAN or might become so, and the hybrid hasn't tested any other charge. The valence-band top is the perfect cell's highest level, moved by r²SCAN's step from its k-point to the true top, and the gap of 1.4 eV is HSE06's by our DFT code.", "A carrier is widely spread in the hybrid. In so small a cell its exchange with itself and the size correction then make its level too deep, so that isn't settled. In our tests such acceptors came out 0.15 to 0.35 eV deeper than measured.", "As the Fermi level rises through the gap, the defect's charge goes from 0 to −1. (0/−1) isn't settled, and came out 0.12 eV above the valence-band top and 1.32 eV below the conduction-band bottom. No positive state was found to be stable in the gap.", "Counting from the valence-band top, the study from r²SCAN+rVV10's energies, in the same gap, has (0/−1) shallow, about 0.048 eV from the valence-band top by a hydrogen-like model.", "At a charge of −1, it has 4 Se at 2.51 Å, where Ga had 4 Se at 2.41 Å. At a charge of 0, with one unpaired electron, it has 4 Se at 2.52 Å, where Ga had 4 Se at 2.41 Å.", "At a charge of 0 a carrier has a wide orbital, which in so small a cell gains up to 0.11 eV too much by exchange with itself, so it may be bound that much less.", "The remaining notes are on the crystal's structure and ground state.", "The crystal's relaxation began in space group Cc with 8 atoms in the primitive cell, and ended within 0.03 Å of the higher symmetry of space group I-42d.", "An estimate puts this formula's other structure higher. It rests on a stored DFT result in our DFT code's r²SCAN+rVV10."], "on_the_method": {"known_error": "Only two deep acceptors' levels were checked, which were 0.06 and 0.13 eV deeper than measured."}}, "run_times": {"this_property": ["Our DFT code, r²SCAN single point, 2 runs (8 atoms): 10 s (60 k-points) and 26 s (200 k-points) on 4 vCPUs (AMD EPYC).", "Our DFT code, r²SCAN single point with band energies (8 atoms, 120 k-points, bands at 172 k-points): 15 s on 16 vCPUs (AMD EPYC).", "Our DFT code, r²SCAN single point with band energies, 2 runs (8 atoms): 17 s (5×5×5 k-mesh, bands at 4 k-points) and 19 s (120 k-points, bands at 5 k-points) on 4 vCPUs (AMD EPYC).", "Our DFT code, HSE06 single point with band energies (8 atoms, 75 k-points, bands at 3 k-points): 1.8 min on 16 vCPUs (AMD EPYC).", "Our DFT code, r²SCAN DFPT Γ-point phonons, permittivity and Born charges with their ground state (8 atoms, 120 k-points, further k-points of its own for the field's response): 1.8 min on 16 vCPUs (AMD EPYC).", "pydefect, finite-size charge corrections, 9 runs: 2 to 3 s each on 4 vCPUs, summing to 20 s.", "Its runs, timed or not, include those on the perfect crystal, and the semilocal search for the defect's structures."]}}